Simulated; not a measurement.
{"formula": "Hf4C3N", "space_group": "Pm-3m", "property": "phonon-limited electrical resistivity", "method": {"name": "Harmonic phonons and their coupling to the electrons by linear response in PBEsol, with spin–orbit coupling, and then the Boltzmann equation, whose result our own script scales to the converged plasma energy", "program": "dft", "known_error": "In our tests on 16 heavy metals it gave 0.6 to 1.3 times the measured resistivities, and typically 0.85 times."}, "notes": ["The mesh of phonons stands for a supercell 14 Å wide. The electrons' smearing of 0.4 eV, with which the phonons were calculated, can hide a weak charge-density wave. For the sums over the Fermi surface, the phonons and their coupling were interpolated onto a much denser mesh.", "The wire is a square one along an edge of the cubic cell, whose walls scatter every electron diffusely. Wires in other directions may differ: in our two tests on cubic metals, they gave up to 7% more in NiAl, and about twice as much in ReO₃.", "In our tests on 19 superconductors, which were without spin–orbit coupling, λ in PBEsol missed the value inferred from experiment by a factor of 1.4 on average.", "It's in PBEsol since we don't run r²SCAN's linear response with spin–orbit coupling."], "caution": "Some of these results are doubtful; see the notes after them.", "structure": {"cell": {"a": 4.612}, "sites": [["Hf", "1a", 0, 0, 0], ["Hf", "3c", 0, 0.5, 0.5], ["C", "3d", 0.5, 0, 0], ["N", "1b", 0.5, 0.5, 0.5]], "relaxed_in": "r²SCAN", "starting_structure": "a calculated one from the Alexandria database"}, "values": {"resistivity_300K_microohm_cm": 14, "resistivity_rise_300K_percent_per_K": 0.49, "resistivity_77K_microohm_cm": 1.2, "resistivity_of_8nm_wire_along_best_of_three_axes_300K_microohm_cm": 26, "current_weighted_mean_free_path_300K_nm": 12, "drude_lifetime_300K_fs": 14, "electronic_thermal_conductivity_by_wiedemann_franz_300K_W_per_m_K": 53, "plasma_energy_eV": 5.0, "root_mean_square_fermi_speed_1e6_m_per_s": 0.78, "states_of_both_spins_at_fermi_level_per_eV_per_atom": 0.18, "electron_phonon_coupling_lambda": 0.33, "transport_electron_phonon_coupling": 0.39, "phonon_energy_below_which_half_of_the_transport_coupling_lies_meV": 59, "phonon_energy_below_which_half_of_the_resistivity_at_77K_lies_meV": 17}, "ground_state": {"method": "r²SCAN", "program": "dft", "energy_above_hull_meV_per_atom": 2, "magnetic_order": "none"}, "notes_on_the_results": {"notes": ["The values aren't for the structure given, but for the one to which it relaxes again in PBEsol without spin–orbit coupling, where its volume is 2.0% smaller.", "In μΩ cm, the resistivity is 1207 times the transport coupling, λ_tr, over the square of the plasma energy in eV, times 0.76 for how fully 300 K excites the phonons, and times 0.95 for the rest: the current favours the states that scatter least, and the bands change within kT of the Fermi level. The rise with temperature and the value at 77 K are by Ziman's formula, which at 77 K lay 10 to 80% above the full Boltzmann equation in our tests.", "The mean free path isn't scaled to the converged plasma energy, and its convergence with the mesh for the Fermi surface wasn't checked. With an eighth of the points on the mesh for the Fermi surface, the resistivity comes out within 1%, and the wire's differs by 1%. The full mesh's density of states is within 3% of the converged one. The phonons' own mesh wasn't refined. The phonons were calculated directly at none of the wavevectors that would double the primitive cell, so an instability there could be missed."]}, "run_times": {"this_property": ["PBEsol single point, 2 runs (8 atoms): 5 s (5×5×5 k-mesh) and 10 s (11×11×11 k-mesh) on 4 vCPUs (AMD EPYC).", "PBEsol relaxation (8 atoms, 500 k-points, 5 steps): 8 s on 4 vCPUs (AMD EPYC).", "PBEsol+SOC DFPT electron–phonon coupling with its ground state, Boltzmann resistivity and Eliashberg equations (8 atoms, 6×6×6 k-mesh, 3×3×3 q-mesh, 18×18×18 fine k- and q-mesh): 9.2 min on 60 vCPUs (AMD EPYC).", "Together these used 9.2 vCPU-hours."]}}